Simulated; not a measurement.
{"formula": "RbLi2ScSb2", "space_group": "P-3m1", "property": "Bader charges", "method": {"name": "r²SCAN+rVV10, with Bader's analysis of the density", "program": "our DFT code", "known_error": "In our tests on over 100 crystals, our DFT code's and VASP's mean charges of an element differed by 0.01 e in the median, and by about 0.3 e at most, in perchlorates, where our DFT code's match a calculation with all the electrons."}, "notes": ["A Bader charge is not an oxidation state: in a salt it's usually smaller, and in an alloy it also counts how the atoms share the space.", "Our own script averages the atoms' charges, and gives any maximum of the density on a bond between two like atoms of a non-metal or metalloid to those atoms.", "The values leave out spin–orbit coupling.", "The remaining notes are on the crystal's structure and ground state.", "Without spin–orbit coupling, a narrow gap in r²SCAN+rVV10 of a compound of Sb, Te, Hg or Tl can be too wide as well as too narrow.", "With spin–orbit coupling a gap in r²SCAN+rVV10 is usually too narrow, so it needn't be nearer the real one than the gap without."], "values": {"mean_charges_e": {"Rb": 0.73, "Li": 0.85, "Sc": 1.56, "Sb": -1.99}, "mean_basin_volumes_Å3": {"Rb": 31.7, "Li": 3.8, "Sc": 13.4, "Sb": 53.6}}, "structure": {"cell": {"a": 4.611, "c": 8.68}, "sites": [["Rb", "1a", 0, 0, 0], ["Li", "2d", "1/3", "2/3", 0.3301], ["Sc", "1b", 0, 0, 0.5], ["Sb", "2d", "1/3", "2/3", 0.6861]], "relaxed_in": "r²SCAN+rVV10", "starting_structure": "a calculated one, made by putting other elements into a structure from the Materials Project or the Crystallography Open Database and relaxing it with the learned potential PET-OMat"}, "ground_state": {"method": "r²SCAN+rVV10", "program": "our DFT code", "energy_above_hull_meV_per_atom": 37, "magnetic_order": "none"}, "run_times": {"this_property": ["Our DFT code, r²SCAN+rVV10 single point with Bader charges (6 atoms, 288 k-points): 18 s on 4 vCPUs (Intel Xeon)."]}}